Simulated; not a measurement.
{"formula": "In8SnBi2", "space_group": "Immm", "property": "Mössbauer parameters", "of": {"nucleus": "119Sn"}, "method": {"name": "r²SCAN", "program": "dft", "known_error": "In our tests its isomer shifts missed 27 measured ones by 0.12 mm/s on average, and its splittings were typically a quarter off, and too large for tin(II)."}, "notes": ["The parameters are for atoms at rest. Velocities are for the γ ray of 23.87 keV. The splitting has the sign of eQVzz, for the excited level's tabulated quadrupole moment Q of −132 mb (Stone, IAEA, INDC(NDS)-0833, 2021).", "The isomer shift is against CaSnO₃ or SnO₂, from the density at the nucleus by a straight line that is fitted to the measured shifts of 27 sites. How well it ranks similar crystals hasn't been tested.", "Spin–orbit coupling is left out, which can move the gradients at and beside In, Sn and Bi. In our tests it moved some heavy elements' by next to nothing, and Bi's in Bi₂Se₃ by over half.", "The remaining notes are on the crystal's structure and ground state.", "r²SCAN puts grey tin, the reference for Sn, about 0.1 eV per atom too far below white tin, the metal (against the real difference in Mehl et al., arXiv:2010.07168). So a metal's formation energy can be about 0.1 eV too high for each Sn atom, as our fit to measured intermetallics also finds, with a wide scatter. That changes its energy above the hull only where elemental Sn is a competing phase."], "caution": "The crystal's structure or ground state is in some doubt; see the notes after the results.", "structure": {"cell": {"a": 4.437, "b": 8.351, "c": 17.045}, "sites": [["In", "4g", 0, 0.3153, 0], ["In", "4i", 0, 0, 0.1276], ["In", "8l", 0, 0.1996, 0.3631], ["Sn", "2b", 0, 0.5, 0.5], ["Bi", "4j", 0.5, 0, 0.2593]], "relaxed_in": "r²SCAN", "starting_structure": "a calculated one from the Alexandria database"}, "values": {"sites": {"Sn": {"isomer_shift_mm_per_s": 2.75, "quadrupole_splitting_mm_per_s": -0.73, "Vzz_1e21_V_per_m2": 8.83, "asymmetry": 0.1, "Vzz_axis": "along b"}}}, "ground_state": {"method": "r²SCAN", "program": "dft", "energy_above_hull_meV_per_atom": 71, "magnetic_order": "none"}, "notes_on_the_results": {"notes": ["By Löwdin's projections, Sn's valence shell holds 1.52 s and 2.30 p electrons, of which the p orbital along the axis of Vzz holds 0.70 electrons, and the two across it 0.80 each on average. These counts move charge from anions to cations, so they compare only between sites with like neighbours, and to about 0.03 electron. In our tests an imbalance of under 0.2 electron followed the gradient poorly. In a few test crystals an s electron was worth about +3.6 mm/s of shift, and a p electron −0.4.", "The remaining notes are on the crystal's structure and ground state.", "The crystal's relaxation moved far from the starting structure."]}, "run_times": {"this_property": ["r²SCAN single point with electric field gradients (11 atoms, 648 k-points): 12 s on 16 vCPUs (AMD EPYC).", "r²SCAN single point with electric field gradients (11 atoms, 288 k-points): 47 s on 4 vCPUs (Intel Xeon).", "r²SCAN single point (11 atoms, 288 k-points): 51 s on 4 vCPUs (Intel Xeon).", "Together these used 9.7 vCPU-minutes."]}}